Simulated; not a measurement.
{"formula": "La2YIr9", "space_group": "R-3m", "property": "electric field gradients and quadrupole couplings", "method": {"name": "r²SCAN", "program": "dft", "known_error": "These runs use's own PAW data, which differ from the ground state's."}, "notes": ["The gradients are for atoms at rest. Vzz is the tensor's principal value of largest size. A coupling is the size of eQVzz/h, for the isotope's tabulated quadrupole moment Q (Stone, IAEA, INDC(NDS)-0833, 2021). A site's number counts its element's sites in the structure's order.", "Spin–orbit coupling is left out, which can move the gradients at and beside Ir. In our tests it moved some heavy elements' by next to nothing, and Bi's in Bi₂Se₃ by over half."], "caution": "Some of these results are doubtful; see the notes after them.", "values": {"sites": {"La": {"Vzz_1e21_V_per_m2": -0.68, "asymmetry": 0.0, "isotope": "139La", "quadrupole_coupling_size_MHz": 3.38, "highest_NQR_line_MHz": 0.724}, "Y": {"Vzz_1e21_V_per_m2": 9.94, "asymmetry": 0.0}, "Ir1": {"Vzz_1e21_V_per_m2": -21.6, "asymmetry": 0.0, "Vzz_axis": "along c", "isotope": "191Ir", "quadrupole_coupling_size_MHz": 425, "highest_NQR_line_MHz": 213}, "Ir2": {"Vzz_1e21_V_per_m2": -12.3, "asymmetry": 0.0, "Vzz_axis": "along c", "isotope": "191Ir", "quadrupole_coupling_size_MHz": 242, "highest_NQR_line_MHz": 121}, "Ir3": {"Vzz_1e21_V_per_m2": -18.5, "asymmetry": 0.37, "Vzz_axis": "at 35° to its shortest bond (to Ir)", "isotope": "191Ir", "quadrupole_coupling_size_MHz": 365, "highest_NQR_line_MHz": 186}}}, "structure": {"cell": {"a": 5.329, "c": 26.696}, "sites": [["La", "6c", 0, 0, 0.1394], ["Y", "3a", 0, 0, 0], ["Ir", "3b", 0, 0, 0.5], ["Ir", "6c", 0, 0, 0.3317], ["Ir", "18h", 0.1646, 0.8354, 0.4127]], "relaxed_in": "r²SCAN", "starting_structure": "a calculated one from the Alexandria database"}, "ground_state": {"method": "r²SCAN", "program": "dft", "energy_above_hull_meV_per_atom": 36, "magnetic_order": "none"}, "notes_on_the_results": {"notes": ["By Löwdin's projections in the DFT code, Ir1's d orbitals hold 7.98 electrons, and dxy + dx²−y² − (dxz + dyz)/2 − dz² is +0.28, with z along the axis of Vzz; Ir2's d orbitals hold 7.95 electrons, and dxy + dx²−y² − (dxz + dyz)/2 − dz² is +0.38, with z along the axis of Vzz; Ir3's d orbitals hold 7.91 electrons, and dxy + dx²−y² − (dxz + dyz)/2 − dz² is +0.23, with z along the axis of Vzz. These counts move charge from anions to cations, so they compare only between sites with like neighbours, and to about 0.03 electron. A positive imbalance makes Vzz more positive, but uneven p orbitals, which aren't counted, often outweigh it.", "The gradient at Ir1, Ir2 and Ir3 is less sure than the known error says.", "At La and Y, a coarser mesh of k-points may change the gradient by up to a quarter, or by 0.04 × 10²¹ V/m² where it is small."]}, "run_times": {"this_property": ["r²SCAN single point with electric field gradients (12 atoms, 864 k-points): 1.9 min on 4 vCPUs (Intel Xeon).", "r²SCAN single point with electric field gradients on a coarser k-mesh as a check (12 atoms, 500 k-points): 25 s on 4 vCPUs (Intel Xeon).", "r²SCAN single point (12 atoms, 500 k-points): 28 s on 4 vCPUs (AMD EPYC).", "Together these used 11 vCPU-minutes."]}}